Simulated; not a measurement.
{"formula": "Cs2TlVF6", "space_group": "R-3m", "property": "orbital make-up of the electronic states", "method": {"name": "r²SCAN+U (U = 1 eV on V), with Löwdin's projections of the states", "program": "our DFT code", "known_error": "In our tests on eleven compounds of Cr to Ni, VASP's U, which acts on other orbitals than our DFT code's, gave the d states 1 to 9 points more of the valence edge, in one made the lowest empty state another band's, and moved the d states' centre up by up to 0.4 eV and the anion's p down by up to 0.6 in the five where those were compared, while another choice of orbitals often changes a share by 10 to 60% of itself."}, "notes": ["Our DFT code projects the states on free atoms' orbitals, made orthogonal by Löwdin's method, and our own script averages over energy, so counts and shares are approximate.", "A shell's centre is the mean energy of the middle 80% of its filled states, over all its element's atoms, and its marks are the means around their 10% and 90% points. Its count includes its share of the bonds, so a formally empty shell has one too.", "What a shell has below the lowest energy that is counted, as in the 2s bands of N, O and F, is left out, so its count can be short.", "Energies are from the valence-band top, and states are counted down to −12 eV, or −17 for Cs 5p and Tl 6s. A shell may have gaps between its marks, so its centre is a mean and needn't be a level. Weight in a distant band can pull a mark far out, and the centre too.", "The U lowers the filled states of the shell that it acts on and raises the empty ones, so these figures depend on its size.", "The shares of the highest filled and the lowest empty state are means over any states that are degenerate with them. Those within 0.3 eV can differ, since a flatter band nearby can outweigh that state.", "The rest of the states lies in shells that aren't named, such as most elements' outer s, or in no orbital, as between the atoms. Most metals' empty p shells aren't projected on, so their neighbours' counts and shares take in part of that weight.", "The empty d shell of Cs isn't projected on, so the other atoms' shares take in part of that weight.", "These states are calculated without spin–orbit coupling, which would split Cs 5p and Tl 6p.", "The remaining notes are on the crystal's structure and ground state.", "In our tests on five chlorides and bromides, the gap in r²SCAN with a U was up to 1.5 eV too narrow. We have tested no fluoride, whose gap may be several eV too narrow.", "r²SCAN+U can choose the wrong magnetic order, or give one to a crystal that really has none.", "With a U, an order of the d orbitals can distort a crystal far more than it really does."], "caution": "The crystal's structure or ground state is in some doubt; see the notes after the results.", "structure": {"cell": {"a": 6.513, "c": 16.058}, "sites": [["Cs", "6c", 0, 0, 0.249], ["Tl", "3a", 0, 0, 0], ["V", "3b", 0, 0, 0.5], ["F", "18h", 0.141, 0.859, 0.5702]], "relaxed_in": "r²SCAN+U (U = 1 eV on V)", "starting_structure": "a measured one from the Crystallography Open Database"}, "values": {"filled_shells": {"Cs 5p": {"electrons_per_atom": 5.9, "centre_eV": -8.06, "lower_mark_eV": -8.3, "upper_mark_eV": -7.2}, "Tl 6s": {"electrons_per_atom": 1.9, "centre_eV": -3.73, "lower_mark_eV": -6.8, "upper_mark_eV": -2.1}, "Tl 6p": {"electrons_per_atom": 0.4, "centre_eV": -5.86, "lower_mark_eV": -8.2, "upper_mark_eV": -4.0}, "V 3d": {"electrons_per_atom": 2.9, "centre_eV": -2.28, "lower_mark_eV": -5.7, "upper_mark_eV": 0.0}, "F 2p": {"electrons_per_atom": 5.7, "centre_eV": -4.51, "lower_mark_eV": -5.8, "upper_mark_eV": -3.6}}, "shares_within_0.3_eV_of_the_valence_band_top_percent": {"V 3d": 80, "F 2p": 18, "the rest": 2}, "shares_within_0.3_eV_of_the_conduction_band_bottom_percent": {"V 3d": 88, "F 2p": 10, "Tl 6p": 1, "the rest": 2}, "shares_of_the_highest_filled_state_percent": {"V 3d": 80, "F 2p": 19, "the rest": 1}, "shares_of_the_lowest_empty_state_percent": {"V 3d": 87, "F 2p": 9, "Tl 6p": 2, "the rest": 2}, "other_spins_edge_below_the_valence_band_top_eV": 1.95, "other_spins_edge_above_the_conduction_band_bottom_eV": 1.2, "top_and_bottom_have_opposite_spins": false}, "ground_state": {"method": "r²SCAN+U", "program": "our DFT code", "energy_above_hull_meV_per_atom": 0, "magnetic_order": "ferromagnetic", "kind_of_order_is_decided_in_this_method": false}, "notes_on_the_results": {"notes": ["The highest energy at which Cs 5p holds most of the states is −7.74 eV, and the next band begins 0.75 eV above that.", "The remaining notes are on the crystal's structure and ground state.", "The crystal's structure is within 0.1 Å of space group Fm-3m.", "The crystal's relaxation began in space group Fm-3m with 10 atoms in the primitive cell, and didn't keep that symmetry.", "The magnetic order is undecided, since the lowest states are too close to rank with confidence.", "The electrons with a U may settle in several states, and this is the lowest that a search found in this cell."]}, "run_times": {"this_property": ["Our DFT code, r²SCAN+U single point with density of states (10 atoms, 5×5×5 k-mesh, 11×11×11 k-mesh for the density of states, spin-polarised): 19 s on 16 vCPUs (AMD EPYC)."]}}